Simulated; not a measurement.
{"subject": "A step of wet etching: the Ge–H bond of GeH(SiH₃)₂–H, attacked in water by H₃O⁺ (hydrolysis), with 3 further water molecules", "context": "The cluster is a free molecule that stands for one site of SiGe, with no lattice to hold it. The etchant is met in acid baths. Clusters and etchants are crossed systematically, so this needn't be a workable etch, and one step's rate isn't a film's etch rate.", "cluster_smiles": "[SiH3][GeH:1]([SiH3])[H:2]", "etchant_smiles": "[OH3+:3]", "numbered_atoms": "1 is the centre, 2 leaves it, and 3 or an atom like it attacks. Protons on N, O, S and halogens are free to move, so the names are of the starting forms.", "total_charge": 1, "method": {"search": "A learned potential (OrbMol-v2), with a correction for the solvent that we fitted to DFT, searched at random for the complexes, intermediates and saddles, with protons passing directly or by way of the other molecules. It kept only paths on which the named etchant breaks the named bond, though a water may bind the centre too, and which leave the cluster's other bonds whole. So an attack by another of the molecules, on another bond or on a capping group may be faster. Most of that search ran on a quicker network that we taught to copy the potential, which then refined the lowest. All structures are closed shells, so no path by way of radicals, or of the solid's own electrons and holes, was searched.", "structures_and_vibrations": "B3LYP-D4 in PySCF, in a C-PCM continuum of water with SMD's radii (but at least 2 Å for metals), then converged the lowest candidates, followed each saddle downhill to both its ends by relaxations in short steps, and gave the vibrations, by differences of its forces. Its basis is def2-SVP on H to F, and def2-TZVP on heavier atoms without the main groups' f functions, with diffuse functions on N, chalcogens and halogens. Every structure, vibration and energy here is from DFT or beyond. ", "energies": "Final energies are single points by PySCF, in the def2-TZVPD basis with density fitting, in SMD's continuum of water at 25 °C, with SMD18's radii for Br and I and at least 2 Å for each metal. Elements past Kr have def2's scalar-relativistic core potentials, and there is no other relativity, no spin–orbit coupling and no counterpoise correction. The second continuum is C-PCM, with 1.2 times the van der Waals radii (1.32 Å for H, and at least 2.4 Å for metals) and no surface tensions. The values in a vacuum are on the same structures. There most ions with two or more negative charges don't bind their last electrons, which only the basis holds in. CCSD(T) is a composite estimate of its basis limit in a vacuum, with ωB97M-V's solvation energy added: Hartree–Fock in quadruple zeta, MP2's correlation extrapolated from triple and quadruple zeta (both by PySCF), and Psi4's DLPNO-CCSD(T) less its local MP2 in triple zeta, with its normal cut-offs, but for a tight one on pairs and looser ones on triples. The bases are jun-cc-pV(n+d)Z for H, B to F and Al to Cl, cc-pwCVnZ for the d block, and aug-cc-pwCVnZ less its highest diffuse shell for the heavier p block, with core potentials from Cu on. The d block's outer cores and the heavier p block's d shells are correlated, and other cores are frozen. On 14 small reactions of ours, the local approximation was 0.014 eV (0.6% of their mean size) from canonical CCSD(T) on average, and at most 0.04 eV (3%), and bound every complex a little too weakly.", "charges_and_bond_orders": "Charges, Wiberg's bond orders (both in intrinsic atomic orbitals) and frontier levels are ωB97M-V's in SMD. Atoms are numbered by their lines in that point's own structure, and angles are in degrees.", "free_energies": "A free energy adds to each method's energy the zero-point and thermal terms of a rigid rotor and harmonic oscillator, with Grimme's free-rotor entropy for soft modes, at 1 mol/L. Each state is the lowest arrangement that was found for it, with no symmetry number or entropy of conformers, so values are for one bond. Changes of conformer and of hydrogen bonds, the moves of protons away from an intermediate's centre or within the reactants' and products' complexes, and a metal's uptake of water are all taken to be fast.", "barriers_and_rates": "The barrier is the largest rise in free energy along the path, from the separate reactants, their complex, or any intermediate that is reached before that rise's top. B3LYP-D4, with estimated thermal terms, judges which minima off the path are so reached. But where such a minimum seemed deep enough to raise the barrier, and its way in lay within about 30 kJ/mol of that top, ωB97M-V at 25 °C settles it for all methods. Every method's barrier is along the path that is lowest by ωB97M-V, which needn't be its own lowest. Rates are Eyring's, with no tunnelling or recrossing. The continuum is that of pure water at 25 °C at every temperature, which is a rough stand-in for a hot or concentrated bath, and its own entropy is counted in the energy. Bringing molecules together costs a gas's entropy here, so a barrier from the separate reactants probably grows too fast with temperature, by roughly 15 kJ/mol in 100 K, and these rates give no reliable activation energy."}, "known_errors": "These calculations missed their check against measurements, in every method. On 31 measured rates of molecules in water, ωB97M-V's barriers are 13 kJ/mol (17%) off on average, which is over a hundredfold in rate. It orders 49 of 53 clearly different pairs of molecules' rates rightly, but its differences are about as far off as the measured ones are large. Against 19 etch rates of Si, Ge and their compounds, each taken as one site's barrier, it's 27 kJ/mol (30%) off, and orders only 16 of 21 clear pairs rightly, so it doesn't predict selectivities. Its 22 activation energies are 30 kJ/mol (51%) too low on average. No molecule tested an oxidation, fluoride's attack on Si, or any bond of Si or Ge but Si–O, and nothing tested HfO₂, ZrO₂, a low-k film or any III–V compound but AlN. For bonds of Ge, ωB97M-V rightly makes SiGe slower than Si in TMAH, but with a barrier 40 kJ/mol (46%) too high. That of Ge in H₂O₂ is 57 (83%) too high, which wrongly makes it slower than Si there, though it really etches far faster. Water's own path also runs in such a bath, so a barrier above water's doesn't mean that this etchant slows the step. In our own tests, three new searches in place of the one, with an earlier and less thorough way of following them up, moved 102 barriers by 4 kJ/mol (6%) on average, 13 of them by over 10, and by at most 26. Converging and vibrating the structures again in a triple-zeta basis on every atom moved 21 smaller cases' barriers by 1.2 kJ/mol (1.4%) on average, and by at most 4. The forces leave out the grid's response. Adding it, on a finer grid, moved 34 structures' free energies by 0.3 kJ/mol on average (0.4% of a typical barrier), and by at most 3.", "separate_reactants": {"about": "The zero of every level is the cluster alone at 1 mol/L, and the etchant together with its waters at 1 mol/L, each in the continuum.", "cluster": {"centre": "Ge2", "centre's_charge": 0.05, "centre's_neighbours": [{"atoms": "Ge2–H7", "group": "H, which leaves", "length_ang": 1.545, "bond_order": 0.97, "charge": -0.07}, {"atoms": "Ge2–Si1", "group": "SiH₃", "length_ang": 2.391, "bond_order": 1.0, "charge": 0.44, "angle_from_the_leaving_atom": 109}, {"atoms": "Ge2–Si3", "group": "SiH₃", "length_ang": 2.391, "bond_order": 1.0, "charge": 0.44, "angle_from_the_leaving_atom": 109}, {"atoms": "Ge2–H8", "group": "H", "length_ang": 1.545, "bond_order": 0.97, "charge": -0.07, "angle_from_the_leaving_atom": 107}], "highest_filled_eV": -9.633, "lowest_empty_eV": 1.108}, "etchant_with_its_waters": {"molecules": "H₃O⁺ + 3 H₂O", "highest_filled_eV": -12.24, "imaginary_modes_counted_as_real_per_cm": ["30i"]}}, "mechanism": "direct: no adduct of the new group was found to lie on the path", "lowest_path_found": [{"point": "the reactants' complex", "molecules": "GeSi₂H₈ + H₃O⁺ + 3 H₂O", "free_energy_at_25_C_kJ_per_mol": {"ωB97M-V": 35.0, "PBE0-D3(BJ)": 32.4, "r²SCAN-D4": 35.6, "LC-ωPBE-D3(BJ)": 33.4, "ωB97M-V in C-PCM": 44.8}, "energy_without_thermal_terms_by_ωB97M-V_kJ_per_mol": -21.3, "centre": "Ge2", "centre's_charge": 0.05, "centre's_neighbours": [{"atoms": "Ge2–H4", "group": "H, which leaves", "length_ang": 1.546, "bond_order": 0.97, "charge": -0.07}, {"atoms": "Ge2–Si1", "group": "SiH₃", "length_ang": 2.392, "bond_order": 1.0, "charge": 0.43, "angle_from_the_leaving_atom": 109}, {"atoms": "Ge2–Si3", "group": "SiH₃", "length_ang": 2.392, "bond_order": 1.0, "charge": 0.43, "angle_from_the_leaving_atom": 109}, {"atoms": "Ge2–H12", "group": "H", "length_ang": 1.544, "bond_order": 0.96, "charge": -0.07, "angle_from_the_leaving_atom": 107}]}, {"point": "saddle 1", "what": "Between the two ends of its descents, Ge2–O7 forms, Ge2–H4 breaks, H20 moves from O6 to H4 and H24 moves from O8 to O6.", "unstable_mode_per_cm": "675i", "that_mode_mostly_changes": ["O6–H20", "H4–H20"], "free_energy_at_25_C_kJ_per_mol": {"ωB97M-V": 148.3, "PBE0-D3(BJ)": 145.6, "r²SCAN-D4": 137.9, "LC-ωPBE-D3(BJ)": 154.3, "ωB97M-V in C-PCM": 148.9}, "energy_without_thermal_terms_by_ωB97M-V_kJ_per_mol": 92.7, "centre": "Ge2", "centre's_charge": 0.27, "centre's_neighbours": [{"atoms": "Ge2–H4", "group": "H₂, which leaves", "length_ang": 1.806, "bond_order": 0.38, "charge": -0.13}, {"atoms": "Ge2–Si1", "group": "SiH₃", "length_ang": 2.398, "bond_order": 0.98, "charge": 0.47, "angle_from_the_leaving_atom": 95}, {"atoms": "Ge2–Si3", "group": "SiH₃", "length_ang": 2.394, "bond_order": 0.97, "charge": 0.49, "angle_from_the_leaving_atom": 93}, {"atoms": "Ge2–O7", "group": "OH₂", "length_ang": 2.353, "bond_order": 0.22, "charge": -0.73, "hydrogen_bonds_accepted": 0, "angle_from_the_leaving_atom": 173}, {"atoms": "Ge2–H12", "group": "H", "length_ang": 1.53, "bond_order": 0.96, "charge": -0.05, "angle_from_the_leaving_atom": 93}], "other_changing_bonds": [{"atoms": "H4–H20", "length_ang": 0.928, "bond_order": 0.48}, {"atoms": "O6–H20", "length_ang": 1.377, "bond_order": 0.29}]}, {"point": "the products' complex", "molecules": "GeSi₂H₉O⁺ + H₂ + 3 H₂O", "free_energy_at_25_C_kJ_per_mol": {"ωB97M-V": 34.6, "PBE0-D3(BJ)": 39.7, "r²SCAN-D4": 33.2, "LC-ωPBE-D3(BJ)": 39.8, "ωB97M-V in C-PCM": 35.9}, "energy_without_thermal_terms_by_ωB97M-V_kJ_per_mol": 0.8, "centre": "Ge2", "centre's_charge": 0.46, "centre's_neighbours": [{"atoms": "Ge2–H4", "group": "H₂, which leaves", "length_ang": 5.224, "bond_order": 0, "charge": -0.01}, {"atoms": "Ge2–Si1", "group": "SiH₃", "length_ang": 2.398, "bond_order": 0.98, "charge": 0.47}, {"atoms": "Ge2–Si3", "group": "SiH₃", "length_ang": 2.403, "bond_order": 0.97, "charge": 0.45}, {"atoms": "Ge2–O7", "group": "OH₂", "length_ang": 1.929, "bond_order": 0.59, "charge": -0.68, "hydrogen_bonds_accepted": 0}, {"atoms": "Ge2–H12", "group": "H", "length_ang": 1.538, "bond_order": 0.96, "charge": -0.05}], "imaginary_modes_counted_as_real_per_cm": ["16i"]}], "barrier": {"at_25_C_kJ_per_mol": {"ωB97M-V": 148.3, "PBE0-D3(BJ)": 145.6, "r²SCAN-D4": 137.9, "LC-ωPBE-D3(BJ)": 154.3, "ωB97M-V in C-PCM": 148.9}, "range_over_the_methods_kJ_per_mol": 16.4, "that_range_as_percent_of_ωB97M-V's_barrier": 11, "by_ωB97M-V_it_runs": "from the separate reactants to saddle 1", "its_parts_by_ωB97M-V_kJ_per_mol": {"energy_in_a_vacuum": 65.2, "the_continuum": 27.5, "zero_point_energy": 2.5, "thermal_enthalpy": -0.9, "minus_T_times_entropy": 53.9}, "the_same_rise_by_the_structures'_B3LYP-D4_kJ_per_mol": 145.8}, "rates": [{"celsius": 25, "barrier_by_ωB97M-V_kJ_per_mol": 148.3, "log10_of_the_rate_per_second_with_1_mol_per_L_of_etchant": {"ωB97M-V": -13.2, "PBE0-D3(BJ)": -12.7, "r²SCAN-D4": -11.4, "LC-ωPBE-D3(BJ)": -14.2, "ωB97M-V in C-PCM": -13.3}, "log10_of_the_dilute_rate_constant_from_the_separate_reactants_by_ωB97M-V_L_per_mol_s": -13.2}, {"celsius": 80, "barrier_by_ωB97M-V_kJ_per_mol": 158.2, "log10_of_the_rate_per_second_with_1_mol_per_L_of_etchant": {"ωB97M-V": -10.5, "PBE0-D3(BJ)": -10.1, "r²SCAN-D4": -9.0, "LC-ωPBE-D3(BJ)": -11.4, "ωB97M-V in C-PCM": -10.6}}, {"celsius": 160, "barrier_by_ωB97M-V_kJ_per_mol": 172.3, "log10_of_the_rate_per_second_with_1_mol_per_L_of_etchant": {"ωB97M-V": -7.8, "PBE0-D3(BJ)": -7.5, "r²SCAN-D4": -6.6, "LC-ωPBE-D3(BJ)": -8.5, "ωB97M-V in C-PCM": -7.9}}], "net_reaction": {"about": "That bond's reaction with the neutral reagent, between separate molecules in the continuum with no explicit water, each at 1 mol/L but for water, which is pure. Against eight measured equilibria, ωB97M-V's net reactions are 28 kJ/mol (109%) too favourable for the four in which HF replaces a borate's OH, and 6 (47%) off on average for the rest.", "smiles": "O + [SiH3][GeH2][SiH3] >> [H][H] + [OH][GeH]([SiH3])[SiH3]", "free_energy_at_25_C_kJ_per_mol": {"ωB97M-V": 11.5, "PBE0-D3(BJ)": 16.5, "r²SCAN-D4": 6.6, "LC-ωPBE-D3(BJ)": 15.7, "CCSD(T)": 15.6, "ωB97M-V in C-PCM": 8.3}, "energy_without_thermal_terms_by_ωB97M-V_kJ_per_mol": 24.3}, "starts_in_the_search": 10564, "series": ["Ge–H, with H or SiH₃ on the centre, in which what changes is the number of SiH₃ groups on the centre", "MH–H with two M′H₃ groups, in which what changes is the elements M and M′", "GeH(SiH₃)₂–H with each etchant"], "structures_ang": {"the separate cluster": ["Si -1.481 -1.152 -0.720", "Ge -0.502 0.791 0.270", "Si 1.864 0.550 0.514", "H -1.223 -2.344 0.131", "H -2.951 -0.991 -0.875", "H -0.888 -1.396 -2.061", "H -0.806 2.025 -0.609", "H -1.141 1.042 1.655", "H 2.465 1.764 1.126", "H 2.170 -0.618 1.382", "H 2.494 0.328 -0.813"], "the reactants' complex": ["Si -1.156 -1.362 2.071", "Ge -1.977 -0.503 -0.004", "Si -1.062 -1.705 -1.858", "H -3.517 -0.638 -0.027", "O 0.308 1.642 -2.279", "O 2.626 -1.056 0.020", "O 0.338 1.978 1.893", "O 1.756 1.360 -0.167", "H -1.657 -2.747 2.266", "H -1.603 -0.532 3.220", "H 0.330 -1.403 2.064", "H -1.654 1.002 -0.128", "H -1.545 -1.151 -3.150", "H 0.421 -1.648 -1.838", "H -1.478 -3.130 -1.774", "H -0.615 1.800 -2.019", "H 0.562 2.422 -2.799", "H 1.180 1.464 -1.005", "H 2.018 -1.626 0.520", "H 3.459 -1.082 0.519", "H 0.592 2.833 2.278", "H -0.592 2.085 1.630", "H 2.074 0.392 -0.082", "H 1.191 1.604 0.650"], "saddle 1": ["Si 0.936 -1.236 1.239", "Ge -0.803 0.294 0.619", "Si -2.170 1.377 2.259", "H -2.040 -0.984 0.305", "O 2.014 1.337 -1.529", "O -1.558 -1.988 -1.712", "O 0.739 2.063 0.784", "O 0.838 -1.090 -2.471", "H 2.193 -0.870 0.547", "H 0.539 -2.620 0.886", "H 1.131 -1.130 2.707", "H -0.874 0.812 -0.819", "H -3.074 0.384 2.887", "H -1.279 1.968 3.287", "H -2.967 2.445 1.607", "H 1.946 2.009 -2.226", "H 1.203 -0.249 -2.116", "H 2.967 1.167 -1.444", "H -1.459 -2.936 -1.519", "H -1.824 -1.371 -0.510", "H 1.326 2.110 1.556", "H 1.322 1.917 -0.003", "H 1.542 -1.744 -2.341", "H -0.648 -1.664 -1.990"], "the products' complex": ["Si -1.024 1.866 3.030", "Ge -1.623 0.714 1.015", "Si -1.658 -1.689 1.008", "H 2.234 1.371 -2.445", "O -0.443 0.172 -2.491", "O 1.969 -0.131 0.346", "O -0.170 1.186 -0.162", "O 1.288 -1.844 -1.713", "H 0.277 1.339 3.509", "H -0.918 3.319 2.753", "H -2.081 1.609 4.039", "H -2.787 1.354 0.241", "H -1.718 -2.171 -0.394", "H -2.857 -2.139 1.757", "H -0.429 -2.192 1.667", "H 1.926 -0.575 1.208", "H 0.180 -0.583 -2.363", "H -0.062 0.705 -3.207", "H 2.869 1.723 -2.674", "H 1.825 -0.841 -0.324", "H 0.714 0.732 0.106", "H -0.323 0.868 -1.131", "H 1.999 -2.137 -2.306", "H 0.816 -2.656 -1.466"]}, "run_times": ["search by a learned potential (OrbMol-v2) plus a model of solvation (24 atoms): 806 s on 32 vCPUs (AMD EPYC).", "convergence of saddles, with the descents to their ends, by B3LYP-D4 in C-PCM water, in PySCF (24 atoms): 586 s on 8 vCPUs (AMD EPYC).", "relaxation of the lowest candidates by B3LYP-D4 in C-PCM water, in PySCF, 2 runs (24 atoms): 318 to 364 s each on 8 vCPUs (AMD EPYC).", "vibrations by B3LYP-D4 in C-PCM water, in PySCF, 3 runs (24 atoms): 493 to 682 s each on 16 vCPUs (AMD EPYC, Intel Xeon).", "search by a learned potential (OrbMol-v2) plus a model of solvation, 3 runs (11 to 13 atoms): 15 to 310 s each on 16 vCPUs (AMD EPYC).", "relaxation of the lowest candidates by B3LYP-D4 in C-PCM water, in PySCF, 5 runs (2 to 13 atoms): 12 to 107 s each on 4 vCPUs (AMD EPYC).", "vibrations by B3LYP-D4 in C-PCM water, in PySCF, 5 runs (2 to 13 atoms): 4 to 249 s each on 4 vCPUs (AMD EPYC, Intel Xeon).", "search by a learned potential (OrbMol-v2) plus a model of solvation, 2 runs (2 to 3 atoms): 10 to 13 s each on 4 vCPUs (AMD EPYC).", "def2-TZVPD single points in PySCF, in four functionals in SMD water, and in ωB97M-V also in C-PCM and a vacuum, 8 runs (2 to 24 atoms): 5 to 540 s each on 4 vCPUs (AMD EPYC)."]}